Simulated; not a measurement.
{"formula": "CaBi2O4", "space_group": "C2/m", "property": "point defect", "of": {"defect": "interstitial Ca"}, "method": {"name": "HSE06 supercell at one k-point, with the atoms held where r²SCAN left them after a search in PBEsol, and corrected for its size", "program": "VASP 6.6.1, with our DFT code for the band gap and the permittivities, and pydefect 0.10.1 for the correction"}, "notes": ["Charges from +2 to 0 were calculated, in a supercell of 56 atoms whose images lie 9.7 Å apart. There, at one mean-value k-point, away from Γ, VASP relaxed six defect structures with PBEsol, and then, with r²SCAN, the best at each charge that the defect held. A relaxation stops, often at its first step in the second functional, once it is predicted to gain under 4 meV more in the first or 8 meV in the second, and that gain is counted. One that runs out of steps may have up to 50 meV left. The size correction (after Kumagai and Oba) uses a static permittivity of 7 to 43 by axis.", "Only its likeliest places were calculated, so a lower one may have been missed. Only the nearest neighbours are listed, so longer bonds may be left out.", "A shallow level's depth isn't the hybrid's own, since the model takes its mass and permittivity from the study in r²SCAN. In such a compound of Bi, HSE06's gap may be too wide as well as too narrow, and the levels' depths err with it."], "caution": "Some of these results are doubtful; see the notes after them.", "values": {"host_band_gap_eV": 2.91, "stable_charges": [2, 1, 0], "further_charges_may_be_stable": true, "transition_levels": [{"charges": "+2/+1", "above_valence_band_eV": 2.85, "below_conduction_band_eV": 0.06, "kind": "shallow donor"}, {"charges": "+1/0", "above_valence_band_eV": 2.9, "below_conduction_band_eV": 0.02, "kind": "shallow donor"}]}, "structure": {"cell": {"a": 11.241, "b": 3.519, "c": 6.653, "beta": 112.82}, "sites": [["Ca", "2a", 0, 0, 0], ["Bi", "4i", 0.2131, 0, 0.7294], ["O", "4i", 0.1831, 0, 0.3236], ["O", "4i", 0.368, 0, 0.0434]], "relaxed_in": "r²SCAN", "starting_structure": "a calculated one from the Alexandria database"}, "ground_state": {"method": "r²SCAN", "program": "our DFT code", "energy_above_hull_meV_per_atom": 27, "magnetic_order": "none"}, "notes_on_the_results": {"notes": ["VASP then ran HSE06 on two of the defect's structures and on the perfect cell, with the atoms held. Those are the states that were stable in r²SCAN or might become so, and the hybrid hasn't tested any other charge. The valence-band top is the perfect cell's highest level, moved by r²SCAN's step from its k-point to the true top, and the gap of 2.9 eV is HSE06's by our DFT code. These values leave out spin–orbit coupling, which narrows the ground state's gap by 0.07 eV.", "As the Fermi level rises through the gap, the defect's charge goes from +2 to +1, then 0. (+2/+1) is shallow: no deeper state of its electron was found, and a hydrogen-like model with a calculated band mass of 0.5 free-electron masses binds it by roughly 0.063 eV. (+1/0) is shallow: no deeper state of its electron was found, and a hydrogen-like model with a calculated band mass of 0.5 free-electron masses binds it by roughly 0.016 eV. No negative state was found to be stable in the gap.", "Counting from the valence-band top, the study from r²SCAN's energies, in the same gap, has (+2/+1) shallow, about 0.063 eV from the conduction-band bottom by a hydrogen-like model; (+1/0) shallow, about 0.016 eV from the conduction-band bottom by a hydrogen-like model.", "At a charge of +2, it has 4 O at 2.22 to 2.65 Å.", "In HSE06 some of the charge is in a band at a charge of +1, so that state is left out.", "No run was made at a negative charge, since the search stops where PBEsol shows no level of the defect's own for more electrons, so such a state isn't ruled out.", "These further numbers aren't settled. A state at a charge of +1 isn't counted, since some of the charge is in a band. If it is counted, then by HSE06's own states, at +2 and +1, (+2/+1) lies 0.25 eV inside the conduction band. The energy of so spread an electron depends on the cell. At its one k-point, the perfect crystal's lowest empty level lies 0.51 eV above the conduction-band bottom, and the electron gains up to 0.13 eV by exchange with itself.", "The remaining notes are on the crystal's structure and ground state.", "The crystal lies 27 meV per atom above another structure of this formula, one from the Materials Project in space group C2/c.", "Without spin–orbit coupling, a wide gap in r²SCAN of an oxide of Bi is typically within about 10% of the measured edge of absorption."], "on_the_method": {"known_error": "This sort of defect wasn't checked systematically, but donors' levels deeper than 0.1 eV were 0.3 eV from measured ones on average, and anion vacancies' 0.5 eV."}}, "run_times": {"this_property": ["Our DFT code, r²SCAN single point (7 atoms, 80 k-points): 6 s on 4 vCPUs (AMD EPYC).", "Our DFT code, HSE06 single point with band energies (7 atoms, 80 k-points, bands at 2 k-points): 36 s on 16 vCPUs (AMD EPYC).", "Our DFT code, r²SCAN single point with band energies (7 atoms, 225 k-points, bands at 4 k-points): 9 s on 4 vCPUs (AMD EPYC).", "Our DFT code, r²SCAN DFPT Γ-point phonons, permittivity and Born charges with their ground state (7 atoms, 120 k-points, further k-points of its own for the field's response): 20 s on 16 vCPUs (AMD EPYC).", "pydefect, finite-size charge corrections, 7 runs: 2 to 3 s each on 4 vCPUs (AMD EPYC), summing to 18 s.", "Its runs, timed or not, include those on the perfect crystal, and the semilocal search for the defect's structures."]}}